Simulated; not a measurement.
{"formula": "GeMoO4", "space_group": "I4_1md", "property": "lattice thermal conductivity", "of": {"temperature_K": 300}, "method": {"name": "the phonons' Boltzmann equation with three-phonon, four-phonon and isotope scattering but none by spins, and wave-like tunnelling between branches, on forces from r²SCAN+U", "program": "The DFT code, phono3py 4.13 and FourPhonon 1.3, with our own scripts for the force constants", "known_error": "Our test against measurement left out runs that failed such a check."}, "notes": ["The crystal is taken as perfectly ordered, and any mixing of its elements on one kind of site, as in a solid solution, would usually lower the conductivity, and greatly if their masses differ widely.", "The forces are those of the ferromagnetic state that was calculated, at 0 K. Heat that the spins carry is left out, and so is their scattering of phonons. That scattering would lower the lattice's part, above all where the spins are disordered. In our test at 300 K, MnF₂, MnO and MnTe, and NiO and Fe₂O₃ with a U, came out at 0.7 to 1.4 times their measured conductivities, but Cr₂O₃ at 3.4 times.", "An element's sites are numbered in the order in which the structure lists them.", "Wavevectors q are in the reciprocal axes of the conventional cell.", "The remaining notes are on the crystal's structure and ground state.", "The gap in r²SCAN+U may be too narrow, but a U on Mo or W can also open a gap in a crystal that is really a metal.", "r²SCAN+U can choose the wrong magnetic order, or give one to a crystal that really has none."], "caution": "Some of these results are doubtful; see the notes after them.", "values": {"conductivity_W_per_m_K": null}, "structure": {"cell": {"a": 6.404, "c": 6.113}, "sites": [["Ge", "4a", 0, 0, 0], ["Mo", "4a", 0, 0, 0.4978], ["O", "8b", 0, 0.304, 0.0169], ["O", "8b", 0, 0.3067, 0.485]], "relaxed_in": "r²SCAN+U (U = 2.7 eV on Mo)", "starting_structure": "a calculated one from the Alexandria database"}, "ground_state": {"method": "r²SCAN+U", "program": "dft", "energy_above_hull_meV_per_atom": 32, "magnetic_order": "ferromagnetic"}, "notes_on_the_results": {"notes": ["The conductivity isn't settled, since the fitted force constants miss the harmonic forces by 5.0%, where the limit is 5%. That is a failure of the fit, which in a magnet or a metal can come of the electrons changing their state as the atoms move.", "The fitted force constants miss the cubic forces by 28.9%, where the limit is 25%. That is a failure of the fit, which in a magnet or a metal can come of the electrons changing their state as the atoms move. The solution itself came to 15.4 W/(m K), as a mean over directions. That and the figures below may be far off, and count as no values. The force constants were fitted to the forces in 118 randomly displaced supercells, with Born charges found by perturbation theory with PBEsol+U, on the crystal as relaxed in that, with a U of 4.38 eV on Mo.", "By direction, the solution came to 13.3 W/(m K) in the plane of a and b, and 19.7 along c.", "The heat capacity is 2.87 MJ/(m³ K). In displacements as large as classical thermal motion's, the cubic forces are 13% of the harmonic ones. The strongest bonds set that figure, which says little of a loosely held atom. Over all the modes, most of which carry little heat, the phonons' widths are on average 1.4% of their frequencies. Four-phonon collisions make 2% of the scattering of those that carry the heat.", "Half of the heat is carried by phonons below 106 cm⁻¹, and nine tenths below 277, in a spectrum that reaches 785. Half is carried by free paths of over 30 nm, in modes that hold 1.8% of the heat capacity. Half is carried by phonons that are faster than 4.1 km/s, and half by those that live longer than 6.4 ps. These medians follow whichever modes still carry the heat, so more scattering can raise them.", "By frequency, in steps of 50 cm⁻¹ from zero, the shares of the heat are 9, 39, 21, 8, 10, 5, 4 and 2%, with 3% above 400. By branch, counted from the lowest at each wavevector, the first 6 carry 26, 22, 24, 2, 4 and 3%, and the other 30 together 20%.", "These are the 8 modes with the largest shares of the heat on this mesh of 686 wavevectors, each with its number of equivalent wavevectors, its frequency, speed and lifetime, and their joint share: branch 3 at q = (0, 0, 1/7), ×2, 72 cm⁻¹, 9.1 km/s, 60 ps, 6.2%; branch 1 at q = (1/7, 0, 0), ×4, 21 cm⁻¹, 2.8 km/s, 200 ps, 3.7%; branch 3 at q = (1/7, 0, 1/7), ×8, 89 cm⁻¹, 8.0 km/s, 13 ps, 3.5%; branch 3 at q = (1/7, 0, 0), ×4, 66 cm⁻¹, 8.6 km/s, 15 ps, 2.5%; branch 2 at q = (1/7, 0, 1/7), ×8, 56 cm⁻¹, 5.1 km/s, 21 ps, 2.2%; branch 3 at q = (1/7, 1/7, 1/7), ×8, 99 cm⁻¹, 7.5 km/s, 11 ps, 2.2%; branch 1 at q = (1/7, 0, 1/7), ×8, 36 cm⁻¹, 3.5 km/s, 34 ps, 1.8%; branch 3 at q = (1/7, 1/7, 0), ×4, 75 cm⁻¹, 6.9 km/s, 18 ps, 1.6%. The modes nearest Γ also stand for the longer waves that the mesh misses, so their shares, and those of the lowest frequencies, depend on the mesh.", "It would be 2% higher without four-phonon scattering, 3% higher with one isotope of each element, and 1% higher by relaxation times. Tunnelling between modes gives 4% of it, or 0.59 W/(m K), which is left out of the shares of the heat above. Our own correction for the longest sound waves, which phono3py's mesh samples poorly, gives 11% of the conductivity. In grains of 100 nm, whose walls scatter every phonon, it is 10.5 W/(m K), or 68% as much. Of the heat in those grains, tunnelling aside, half is carried below 135 cm⁻¹ and nine tenths below 332, and the lowest three branches carry 60%. With the bulk crystal's tunnelling, the conductivity within such a grain is 9.17 W/(m K) along a, 9.17 along b and 13.3 along c. Tunnelling isn't calculated again for the mean values without four-phonon scattering, with one isotope of each element and in grains, but is held at 0.59 W/(m K).", "By the fitted force constants, the lowest optical mode at Γ is 162 cm⁻¹, moving the atoms mostly perpendicular to c, with 100% of its kinetic energy on O (57% on O1 and 43% on O2); and the lowest mode of the waves that double the cell, at the zone-boundary point q = (0, 0, 1), is 89 cm⁻¹, moving the atoms mostly perpendicular to c, with 61% of its kinetic energy on Mo, 26% on Ge and 14% on O (10% on O2).", "A separate calculation of its harmonic spectrum, by frozen waves, found no imaginary mode at its own wavevectors.", "The remaining notes are on the crystal's structure and ground state.", "The gap depends on the magnetic order: on the k-points of the final runs in r²SCAN+U, an order with opposed spins at +10.7 meV per Mo has a gap about 0.5 eV wider than the given order's."]}, "run_times": {"this_property": ["Drawing of randomly displaced supercells: 2 s on 4 vCPUs (AMD EPYC).", "r²SCAN+U single point, 122 runs (spin-polarised): from 41 s (36 atoms, 45 k-points) to 5.3 min (60 atoms, 96 k-points) on 16 vCPUs, summing to 3.1 h.", "PBEsol+U single point, 10 runs (12 atoms, spin-polarised): from 5 s (45 k-points, light settings) to 15 s (72 k-points) on 4 vCPUs (AMD EPYC), summing to 92 s.", "PBEsol+U search for the lowest filling of the orbitals, 2 runs (12 atoms, 3×3×3 k-mesh, spin-polarised, light settings): 4 to 16 s each on 4 vCPUs (AMD EPYC).", "PBEsol+U relaxation (12 atoms, 192 k-points, spin-polarised, 6 steps): 29 s on 4 vCPUs (AMD EPYC).", "PBEsol+U single point with band energies (12 atoms, 7×7×7 k-mesh, bands at 95 k-points, spin-polarised): 13 s on 16 vCPUs (AMD EPYC).", "PBEsol+U single point with band energies (12 atoms, 7×7×7 k-mesh, bands at 12 k-points, spin-polarised): 17 s on 4 vCPUs (AMD EPYC).", "PBEsol+U DFPT permittivity and Born charges with their ground state (12 atoms, 192 k-points, 384-point k-mesh for the field's response in a reduced basis, 640-point k-mesh for the sum of the electric susceptibility, spin-polarised): 1.9 min on 16 vCPUs (AMD EPYC).", "phono3py and FourPhonon, phonon Boltzmann transport with three-phonon scattering and randomly sampled four-phonon processes, after a fit of force constants to given forces (12 atoms, 686 three-phonon q-points): 3.1 min on 16 vCPUs (Intel Xeon).", "Together these used 52 vCPU-hours."]}}